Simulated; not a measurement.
{"formula": "YAg2SnS4", "space_group": "P2/m", "property": "electric field gradients and quadrupole couplings", "method": {"name": "r²SCAN", "program": "dft", "known_error": "In our tests on 74 crystals, 83 quadrupole couplings of various elements lay typically 10% from the measured ones, and within 25% four times in five, though small ones can be far off."}, "notes": ["The gradients are for atoms at rest. Vzz is the tensor's principal value of largest size. A coupling is the size of eQVzz/h, for the isotope's tabulated quadrupole moment Q (Stone, IAEA, INDC(NDS)-0833, 2021). A site's number counts its element's sites in the structure's order.", "Spin–orbit coupling is left out, which can move the gradients at and beside Sn. In our tests it moved some heavy elements' by next to nothing, and Bi's in Bi₂Se₃ by over half."], "caution": "Some of these results are doubtful; see the notes after them.", "structure": {"cell": {"a": 6.617, "b": 3.937, "c": 6.882, "beta": 110.5}, "sites": [["Ag", "1a", 0, 0, 0], ["Ag", "1f", 0, 0.5, 0.5], ["Y", "1e", 0.5, 0.5, 0], ["Sn", "1g", 0.5, 0, 0.5], ["S", "2m", 0.2586, 0, 0.7484], ["S", "2n", 0.252, 0.5, 0.2495]], "relaxed_in": "r²SCAN", "starting_structure": "a calculated one from the Alexandria database"}, "values": {"sites": {"Ag1": {"Vzz_1e21_V_per_m2": 1.56, "asymmetry": 0.33}, "Ag2": {"Vzz_1e21_V_per_m2": 0.89, "asymmetry": 0.51}, "Y": {"Vzz_1e21_V_per_m2": 2.42, "asymmetry": 0.25}, "Sn": {"Vzz_1e21_V_per_m2": 1.75, "asymmetry": 0.73}, "S1": {"Vzz_1e21_V_per_m2": 7.48, "asymmetry": 0.06, "Vzz_axis": "along its bonds to Ag and Sn", "isotope": "33S", "quadrupole_coupling_size_MHz": 12.6, "highest_NQR_line_MHz": 6.28}, "S2": {"Vzz_1e21_V_per_m2": -7.84, "asymmetry": 0.14, "Vzz_axis": "along its bonds to Ag and Y", "isotope": "33S", "quadrupole_coupling_size_MHz": 13.2, "highest_NQR_line_MHz": 6.6}}}, "ground_state": {"method": "r²SCAN", "program": "dft", "energy_above_hull_meV_per_atom": 45, "magnetic_order": "none"}, "notes_on_the_results": {"notes": ["By Löwdin's projections, S1's p orbital along the axis of Vzz holds 1.49 electrons, and the two across it 1.67 each on average; S2's p orbital along the axis of Vzz holds 1.72 electrons, and the two across it 1.53 each on average. These counts move charge from anions to cations, so they compare only between sites with like neighbours, and to about 0.03 electron. In our tests an imbalance of under 0.2 electron followed the gradient poorly.", "At Ag1, Ag2, Y and Sn, a coarser mesh of k-points may change the gradient by up to a quarter, or by 0.04 × 10²¹ V/m² where it is small."]}, "run_times": {"this_property": ["r²SCAN single point with electric field gradients, 2 runs (8 atoms): 14 s (1,120 k-points) and 25 s (2,420 k-points) on 16 vCPUs (AMD EPYC).", "r²SCAN single point (8 atoms, 560 k-points): 11 s on 16 vCPUs (AMD EPYC).", "Together these used 13 vCPU-minutes."]}}